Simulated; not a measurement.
{"formula": "TaFeSb", "space_group": "F-43m", "property": "band gap", "method": {"name": "HSE06, without phonons or spin–orbit coupling, but for the values that name the coupling", "program": "dft", "known_error": "In our tests on eight compounds of Cr, Fe, Co or Ni without moments, HSE06's gap was always wider than the measured one, by 0.5 to 2.3 eV, about as much as it lay above plain r²SCAN's."}, "notes": ["The change that spin–orbit coupling makes to the gap is from HSE06 made self-consistent with it."], "values": {"band_gap_eV": 1.59, "gap_type": "indirect", "valence_top_at": "L", "conduction_bottom_at": "X", "least_direct_gap_eV": 2.42, "least_direct_gap_at": "X", "band_gap_with_spin_orbit_eV": 1.57, "least_direct_gap_with_spin_orbit_eV": 2.38}, "measured": ["Measured: band gap 0.53 eV (room-temperature FTIR reflectance)."], "structure": {"cell": {"a": 5.914}, "sites": [["Ta", "4a", 0, 0, 0], ["Fe", "4c", 0.25, 0.25, 0.25], ["Sb", "4b", 0.5, 0.5, 0.5]], "relaxed_in": "r²SCAN", "starting_structure": "a calculated one from the Alexandria database"}, "ground_state": {"method": "r²SCAN", "program": "dft", "energy_above_hull_meV_per_atom": 0, "band_gap_eV": 1.08, "band_gap_with_spin_orbit_eV": 1.04, "magnetic_order": "none"}, "run_times": {"this_property": ["HSE06 single point with band energies (3 atoms, 7×7×7 k-mesh, bands at 4 k-points): 17 s on 16 vCPUs (AMD EPYC).", "HSE06 single point (3 atoms, 4×4×4 k-mesh): 7 s on 16 vCPUs (AMD EPYC).", "HSE06+SOC single point (3 atoms, 4×4×4 k-mesh): 16 s on 16 vCPUs (AMD EPYC).", "Together these used 11 vCPU-minutes."]}}